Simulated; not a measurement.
{"formula": "Tb4GaSbS9", "space_group": "Aea2", "property": "Mössbauer parameters", "of": {"nucleus": "121Sb"}, "method": {"name": "r²SCAN", "program": "our DFT code", "known_error": "In our tests its isomer shifts missed 16 measured ones by 0.5 mm/s on average, and its quadrupole couplings missed 83 measured ones of various elements, three of them Sb's, by 10% in the median."}, "notes": ["The parameters are for atoms at rest. Velocities are for the γ ray of 37.13 keV. The coupling is eQVzz, for the ground level's tabulated quadrupole moment Q of −543 mb (Stone, IAEA, INDC(NDS)-0833, 2021).", "The isomer shift is against InSb, from the density at the nucleus by a straight line that is fitted to the measured shifts of 16 sites. In our tests that line put InSb itself at +0.47 mm/s, and not at zero. How well it ranks similar crystals hasn't been tested. Any hyperfine field from the 4f moments of Tb is left out.", "Spin–orbit coupling is left out, which can move the gradients at and beside Sb. In our tests it moved some heavy elements' by next to nothing, and Bi's in Bi₂Se₃ by over half.", "The remaining notes are on the crystal's structure and ground state.", "Tb is calculated as trivalent, with its 4f electrons held in the core, so their moment and levels are left out. Its PAW file is pslibrary's, regenerated with an added f projector that was set by agreement with VASP.", "The gap in r²SCAN is usually too narrow, but the 4f levels that are left out, above all Pr's and Tb's, can really lie inside a wide gap, and make the real one narrower still.", "The ground state's values with spin–orbit coupling are our DFT code's without it, plus the changes that VASP finds in r²SCAN, since our DFT code can't add it with our PAW files that hold 4f electrons in the core."], "values": {"sites": {"Sb": {"isomer_shift_mm_per_s": -4.55, "quadrupole_coupling_mm_per_s": 11.23, "Vzz_1e21_V_per_m2": -25.6, "asymmetry": 0.65, "Vzz_axis": "at 41° to its shortest bond (to S)"}}}, "structure": {"cell": {"a": 13.535, "b": 13.895, "c": 14.151}, "sites": [["Tb", "8b", 0.0997, 0.1719, 0], ["Tb", "8b", 0.104, 0.1096, 0.4526], ["Tb", "8b", 0.1857, 0.1661, 0.7187], ["Tb", "8b", 0.1878, 0.3904, 0.4916], ["Ga", "8b", 0.0906, 0.3949, 0.2272], ["Sb", "8b", 0.114, 0.4207, 0.7635], ["S", "4a", 0, 0, 0.0078], ["S", "4a", 0, 0, 0.6349], ["S", "8b", 0.0125, 0.1927, 0.8199], ["S", "8b", 0.0694, 0.2538, 0.5751], ["S", "8b", 0.0816, 0.0941, 0.2561], ["S", "8b", 0.0997, 0.4093, 0.9361], ["S", "8b", 0.1886, 0.3011, 0.1324], ["S", "8b", 0.1972, 0.4867, 0.3154], ["S", "8b", 0.2444, 0.2324, 0.3868], ["S", "8b", 0.2466, 0.0579, 0.0711]], "relaxed_in": "r²SCAN", "starting_structure": "a measured one from the Crystallography Open Database"}, "ground_state": {"method": "r²SCAN", "program": "our DFT code", "energy_above_hull_meV_per_atom": 0, "magnetic_order_without_4f_moments": "none"}, "notes_on_the_results": {"notes": ["By Löwdin's projections, Sb's valence shell holds 1.79 s and 2.42 p electrons, of which the p orbital along the axis of Vzz holds 0.97 electrons, and the two across it 0.73 each on average. These counts move charge from anions to cations, so they compare only between sites with like neighbours, and to about 0.03 electron. In our tests such counts followed large changes of a gradient, but not always those of about 10%. In a few test crystals an s electron was worth about −19 mm/s of shift, and a p electron +1."]}, "run_times": {"this_property": ["Our DFT code, r²SCAN single point with electric field gradients (60 atoms, 32 k-points): 46 s on 16 vCPUs (AMD EPYC).", "Our DFT code, r²SCAN single point (60 atoms, 32 k-points): 79 s on 16 vCPUs (AMD EPYC).", "Together these used 33 vCPU-minutes."]}}